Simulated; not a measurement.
{"formula": "UHf3N4", "space_group": "R-3m", "property": "relaxed structure and formation energy", "method": {"name": "r²SCAN", "program": "dft", "known_error": "On compounds of Pa to Cm in our tests, with or without rVV10, it missed over 50 measured formation enthalpies by 0.07 to 0.08 eV per atom and 147 volumes by 2.2% on average. Its competing phases and elements may have used any of our builds. Put on one zero, their energies agreed within 0.13 meV per atom in nine of ten, but about one magnetic run in fifty ended in another state."}, "notes": ["A learned potential took the relaxation's first steps, and DFT finished it. No distortion of lower symmetry was looked for, except any that an order of spins or orbitals brings, so the crystal may be unstable against one.", "The values with spin–orbit coupling rest on a further run, with no atom moved and the spins started along c. All the others leave it out. With Pa to Cm we haven't tested the coupling's effect on the formation energy against measurement, and it can differ much between functionals and between programs.", "The hull is built from a list of measured and predicted phases of these elements, in the same method. Most of those were relaxed by a learned potential and then loosely by DFT, which in a few left the potential's cell as it was.", "In our tests the cohesive energies of 22 transition metals missed by 0.4 eV per atom on average, and a compound carries its elements' errors in proportion.", "In our tests the cohesive energies of Th to Cm missed by up to 1 eV per atom.", "The states at the Fermi level are averaged over about 0.1 eV.", "A label such as Hf1 counts that element's sites, in the structure's order.", "A partly filled 5f shell has several states in r²SCAN, and a calculation can end in one that is up to 0.1 eV per atom above the lowest, with another gap and another ranking of the magnetic orders. In our tests, r²SCAN's volumes for metals with moments on uranium ran from 4% too small to 7% too large. In our tests against measurement, r²SCAN bound U₂N₃ too strongly, by 0.12 to 0.15 eV per atom, though it had UN's formation energy right.", "The moments on uranium are the spins alone, without the orbital moment, which opposes the spin and is usually as large or larger. The real moments on uranium, and their order, may be quite different, and in many such metals they vanish.", "Uranium has no stable isotope, so this crystal is radioactive.", "DFT can miss strong correlation in the 5f bands of uranium, so the real states at the Fermi level may be quite different.", "r²SCAN can give a metal moments that are too large, or that the real one lacks, and can choose the wrong order."], "caution": "Some of these results are doubtful; see the notes after them.", "values": {"formation_energy_eV_per_atom": -1.843, "energy_above_hull_meV_per_atom": 12, "cohesive_energy_eV_per_atom": 7.31, "band_gap_eV": 0.0, "states_at_fermi_level_per_eV_per_atom": 0.38, "unenhanced_sommerfeld_coefficient_mJ_per_K2_per_mol_of_atoms": 0.91, "density_g_per_cm3": 13.98, "volume_Å3_per_atom": 12.32, "magnetic_order": "ferromagnetic", "kind_of_order_is_decided_in_this_method": false, "net_moment_μB_per_formula_unit": 2.04, "formation_energy_with_spin_orbit_eV_per_atom": -1.843, "band_gap_with_spin_orbit_eV": 0.0, "states_at_fermi_level_with_spin_orbit_per_eV_per_atom": 0.43, "dimensions_of_bonding": 3, "is_polar": false, "nearest_neighbours_Å": {"Hf–N": 2.21, "U–N": 2.48}, "neighbours": {"U": "6 N at 2.48 Å, 6 U at 3.23 Å and 6 Hf at 3.39 Å [UN₆ octahedron, angles 81 to 99°]", "Hf1": "6 N at 2.27 Å and 12 Hf (6 at 3.22 and 6 at 3.23 Å) [HfN₆ octahedron]", "Hf2": "6 N (3 at 2.21 and 3 at 2.29 Å), 9 Hf (3 at 3.22 and 6 at 3.23 Å) and 3 U at 3.39 Å [HfN₆ octahedron]", "N1": "6 Hf (3 at 2.27 and 3 at 2.29 Å)", "N2": "3 Hf at 2.21 Å and 3 U at 2.48 Å"}, "lowest_mixture_of_other_formulas": [{"formula": "HfN", "space_group": "P6_3/mmc", "share_of_atoms": 0.5, "formation_energy_eV_per_atom": -1.918, "structure_is_from": "OQMD"}, {"formula": "UHfN2", "space_group": "R-3m", "share_of_atoms": 0.5, "formation_energy_eV_per_atom": -1.792, "structure_is_from": "the Materials Project"}], "energy_above_that_mixture_meV_per_atom": 12}, "structure": {"cell": {"a": 3.226, "c": 32.808}, "sites": [["U", "3a", 0, 0, 0], ["Hf", "3b", 0, 0, 0.5], ["Hf", "6c", 0, 0, 0.2469], ["N", "6c", 0, 0, 0.1273], ["N", "6c", 0, 0, 0.3834]], "relaxed_in": "r²SCAN", "before_relaxation": {"source": "a calculated one, made by putting other elements into a structure from the Materials Project or the Crystallography Open Database and relaxing it with the learned potential PET-OMat", "space_group": "R-3m", "cell": {"a": 3.23, "c": 32.595}, "sites": [["U", "3a", 0, 0, 0], ["Hf", "3b", 0, 0, 0.5], ["Hf", "6c", 0, 0, 0.2476], ["N", "6c", 0, 0, 0.1273], ["N", "6c", 0, 0, 0.382]]}}, "notes_on_the_results": {"notes": ["Through its 6 N, U shares edges with 6 U and 6 Hf, and corners with 6 Hf. Through its 6 N, Hf1 shares edges with 12 Hf, and corners with 6 Hf (Hf–N–Hf 179°). Through its 6 N, Hf2 shares edges with 3 U and 9 Hf, and corners with 3 U and 3 Hf (Hf–N–Hf 179°).", "The formation energy is relative to α-U, hcp Hf and N₂ molecules.", "The HfN in the mixture lies 39 meV per atom below a measured form, which is in space group Fm-3m (COD 1539063).", "Another structure of this formula, one from Alexandria in space group P6_3/mmc, lies 22 meV per atom above the crystal.", "The magnetic order is undecided, since the lowest states are too close to rank with confidence."]}, "run_times": {"relaxation_and_ground_state": ["r²SCAN single point, 20 runs: from 6 s (8 atoms, 128 k-points, spin-polarised, light settings) to 3.5 min (16 atoms, 512 k-points, spin-polarised) on 4 vCPUs, summing to 18 min.", "r²SCAN single point (32 atoms, 400 k-points, spin-polarised, light settings): 2.3 min on 16 vCPUs (Intel Xeon Platinum 8375C).", "r²SCAN relaxation, 6 runs (spin-polarised): from 2.9 min (8 atoms, 1,024 k-points, 6 steps) to 12 min (16 atoms, 225 k-points, 10 steps) on 4 vCPUs, summing to 34 min.", "r²SCAN relaxation (16 atoms, 512 k-points, spin-polarised, 4 steps): 5.5 min on 16 vCPUs (Intel Xeon).", "r²SCAN single point with band energies (8 atoms, 1,024 k-points, bands at 208 k-points, spin-polarised): 32 s on 4 vCPUs (Intel Xeon 6975P-C).", "r²SCAN single point with density of states (8 atoms, 196 k-points, 1,568-point k-mesh for the density of states, spin-polarised): 16 s on 4 vCPUs (AMD EPYC 9R45).", "r²SCAN+SOC single point with density of states (8 atoms, 196 k-points, 1,568-point k-mesh for the density of states): 93 s on 4 vCPUs (Intel Xeon 6975P-C).", "Together these used 5.7 vCPU-hours."]}}